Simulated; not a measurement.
{"formula": "BaHgSbH", "space_group": "P3m1", "property": "Bader charges", "method": {"name": "r²SCAN+rVV10, with Bader's analysis of the density", "program": "our DFT code", "known_error": "In our tests on over 100 crystals, our DFT code's and VASP's mean charges of an element differed by 0.01 e in the median, and by about 0.3 e at most, in perchlorates, where our DFT code's match a calculation with all the electrons."}, "notes": ["A Bader charge is not an oxidation state: in a salt it's usually smaller, and in an alloy it also counts how the atoms share the space.", "Our own script averages the atoms' charges, and gives any maximum of the density on a bond between two like atoms of a non-metal or metalloid to those atoms.", "The values leave out spin–orbit coupling.", "The remaining notes are on the crystal's structure and ground state.", "The ground state's two gaps alone don't show whether spin–orbit coupling has inverted the bands.", "With spin–orbit coupling a gap in r²SCAN+rVV10 is usually too narrow, unless the bands are inverted, so it needn't be nearer the real one than the gap without."], "caution": "The crystal's structure or ground state is in some doubt; see the notes after the results.", "structure": {"cell": {"a": 4.744, "c": 5.22}, "sites": [["Ba", "1a", 0, 0, 0], ["Hg", "1b", "1/3", "2/3", 0.4243], ["Sb", "1c", "2/3", "1/3", 0.5627], ["H", "1b", "1/3", "2/3", 0.0596]], "relaxed_in": "r²SCAN+rVV10", "starting_structure": "a calculated one from the Alexandria database"}, "values": {"mean_charges_e": {"Ba": 1.38, "Hg": -0.27, "Sb": -0.65, "H": -0.46}, "mean_basin_volumes_Å3": {"Ba": 27.7, "Hg": 27.2, "Sb": 37.5, "H": 9.3}}, "ground_state": {"method": "r²SCAN+rVV10", "program": "our DFT code", "energy_above_hull_meV_per_atom": 0, "magnetic_order": "none"}, "notes_on_the_results": {"notes": ["The remaining notes are on the crystal's structure and ground state.", "In r²SCAN+rVV10, a gap as narrow as this crystal's is often half the real one, or less."]}, "run_times": {"this_property": ["Our DFT code, r²SCAN+rVV10 single point with Bader charges (4 atoms, 448 k-points): 13 s on 4 vCPUs (Intel Xeon)."]}}